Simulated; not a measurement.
{"reaction": "ZnH(iBu) → Zn + isobutane", "what": "Reductive elimination of H–iBu from hydrido(isobutyl)zinc, in the gas", "ligands": {"iBu": "isobutyl"}, "about": "Each species is calculated as one uncharged molecule in vacuum, in its lowest form found, whatever its form in a real solid, liquid or vapour. Molecules are chosen to fill series, and some have never been made.", "series": ["Reductive elimination of H–iBu from MH(iBu), in the gas", "Reductive elimination of H–X from ZnHX, in the gas"], "method": {"program": "The DFT code, in Gaussian basis sets, with all electrons and scalar relativity (X2C).", "structures": "Shapes, conformers and spins were searched with the learned potential OrbMol-v2. The lowest few of each spin were then relaxed in PBE0-D3(BJ), which also gave the harmonic vibrations. That used x2c-TZVPPall on C and H, and the energies' basis on other atoms.", "energies": "Single points on those structures, each with a search for lower electronic states, in x2c-TZVPPall (quadruple zeta from K on) with added diffuse functions, and with no counterpoise correction. Open shells are unrestricted, and so is a singlet where that lowers it. Each species has the spin that is lowest in ωB97M-V, which is the main method. ωB97M(2) is a double hybrid.", "CCSD(T)": "On restricted Hartree–Fock orbitals, in x2c-TZVPPall, plus MP2's change on going to x2c-QZVPPall with added diffuse functions. Hf to Hg instead have cc-pwCVTZ-PP and cc-pwCVQZ-PP, with core potentials. The valence is correlated, with any shells just under it, and the rest is frozen. It isn't extrapolated to a complete basis.", "thermal_terms": "An ideal gas at 1 bar, of rigid rotors with PBE0-D3(BJ)'s unscaled harmonic vibrations. The entropy of modes under about 100 cm⁻¹ is damped by Grimme's formula. Only one conformer counts, so entropies and free energies of floppy molecules are rough. All the methods share these terms, and the spin–orbit shift.", "charges_and_bond_orders": "Intrinsic charges and spin populations come from the DFT code's own form of intrinsic atomic orbitals, and bond orders are Wiberg–Mayer indices in similar orbitals.", "spin_orbit_coupling": "Only degenerate radicals' first-order lowering is counted, from their PBE0 orbitals, or for a free atom from the DFT code's built-in PBE atom."}, "check_against_measurements": "This reaction counts as unchecked, as the check had too few cases like it. On 16 measured enthalpies of reductive elimination (of H2, CH4, SiH4 or a halogen, mostly from groups 13 and 14), ωB97M-V is off by a mean of 11 kJ/mol (3.7%), and passes the marks that were set beforehand.", "check_of_the_search": "Of 139 random reactions that were searched again, with 2.5 times the effort and other random starts, 0 of 263 species and 2 of 32 saddles came out over 4 kJ/mol lower. The largest fall in a barrier was 41 kJ/mol (13%). The reaction enthalpies moved by a mean of 0.1 kJ/mol (0.04%). That leaves out 1 whose repeat hadn't ended.", "products_less_reactants": {"enthalpy_at_298_K_kJ_per_mol": {"ωB97M-V": -41.3, "PBE0-D3(BJ)": -40.0, "r²SCAN-D4": -24.4, "ωB97M(2)": -37.0, "CCSD(T)": -26.6}, "agreement": "The 5 values agree on its sign. They span 17 kJ/mol, or 41% of ωB97M-V's.", "its_parts_kJ_per_mol": {"ωB97M-V electronic energy": -54.5, "spin–orbit shift": 0.0, "PBE0-D3(BJ) zero-point energy": 11.5, "heating to 298 K": 1.7}, "PBE0-D3(BJ)_entropy_at_298_K_J_per_mol_K": 103, "ωB97M-V_Gibbs_energy_at_1_bar_kJ_per_mol": {"298 K": -72, "500 K": -93, "700 K": -114}, "D3(BJ)_dispersion's_part_of_PBE0's_value_kJ_per_mol": 7.5}, "barrier": {"path": "One step, in the reactant's spin, in which a hydrogen moves from the centre to the ligand, which leaves. No other mechanism was searched, and one may be faster.", "no_result": "In 48 tries the learned potential OrbMol-v2 found no saddle point that joins these reactants and products. That doesn't show that there is none."}, "species": [{"species": "ZnH(iBu)", "name": "hydrido(isobutyl)zinc", "formula": "C4H10Zn", "spin": "singlet", "starts_relaxed": {"by the learned potential": 32, "by DFT, until clearly higher": 2}, "in_PBE0-D3(BJ)": {"bonds_to_the_centre": [{"ligand": "H", "count": 1, "distances_Å": {"Zn–H": 1.53}, "bond_order": 0.54, "relaxed_force_constant_N_per_m": 216, "ligand's_intrinsic_charge_e": -0.52}, {"ligand": "iBu", "count": 1, "distances_Å": {"Zn–C": 1.944}, "bond_order": 0.5, "relaxed_force_constant_N_per_m": 214, "ligand's_intrinsic_charge_e": -0.56}], "angles_degrees": {"C–Zn–H": [179]}, "centre's_charge_e": {"intrinsic": 1.08, "Bader": 0.76}, "dipole_moment_D": 0.91, "highest_filled_level_eV": -7.07, "orbital_gap_eV": 6.64, "zero_point_energy_kJ_per_mol": 333.8, "entropy_at_298_K_J_per_mol_K": 351, "strongest_harmonic_infrared_bands_[cm⁻¹,km/mol]": [[437, 63], [1922, 265], [3020, 57], [3092, 96], [3116, 58]], "atoms_Å": "Zn 0.000 0.000 0.000; H -1.075 -1.071 0.194; C -0.128 3.143 -1.132; C 0.925 2.782 -0.096; C 0.408 3.050 1.310; C 1.391 1.335 -0.253; H -1.035 2.544 -0.988; H 0.232 2.958 -2.147; H -0.417 4.194 -1.063; H 1.786 3.444 -0.259; H -0.486 2.449 1.515; H 0.134 4.099 1.444; H 1.156 2.797 2.064; H 2.197 1.121 0.458; H 1.823 1.187 -1.250"}}, {"species": "Zn", "name": "zinc atom", "formula": "Zn", "spin": "singlet", "spins_tried": ["singlet", "triplet"], "in_PBE0-D3(BJ)": {"dipole_moment_D": 0.0, "highest_filled_level_eV": -6.69, "orbital_gap_eV": 6.14, "zero_point_energy_kJ_per_mol": 0.0, "entropy_at_298_K_J_per_mol_K": 161, "atoms_Å": "Zn 0.000 0.000 0.000"}}, {"species": "isobutane", "name": "isobutane", "formula": "C4H10", "smiles": "CC(C)C", "spin": "singlet"}], "run_times": ["search over shapes, conformers and spins, with the learned potential OrbMol-v2, 2 runs (14 to 15 atoms): 19 to 51 s each on 4 vCPUs (AMD EPYC).", "PBE0-D3(BJ) relaxations and vibrations, in the DFT code, 3 runs (1 to 15 atoms): 7 to 252 s each on 4 vCPUs (AMD EPYC).", "single points in four functionals, with PBE0's charges and bond orders, in the DFT code, 3 runs (1 to 15 atoms): 11 to 158 s each on 4 vCPUs (AMD EPYC).", "CCSD(T) in a triple-zeta basis, and MP2 in a quadruple-zeta one, in the DFT code, 2 runs (14 to 15 atoms): 26 to 104 s each on 16 vCPUs (AMD EPYC).", "CCSD(T) in a triple-zeta basis, and MP2 in a quadruple-zeta one, in the DFT code (1 atoms): 3 s on 4 vCPUs (AMD EPYC).", "search for the saddle point, with the learned potential OrbMol-v2 (15 atoms): 290 s on 4 vCPUs (AMD EPYC)."]}